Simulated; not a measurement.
{"formula": "Na4U3HfN8", "space_group": "R-3m", "property": "band gap", "method": {"name": "HSE06, without phonons or spin–orbit coupling", "program": "dft", "known_error": "We have no test on such magnets, and in our tests on four magnetic dioxides of actinides HSE06 missed the measured gap by 0.3 eV on average."}, "notes": ["Spin–orbit coupling, which is left out, splits the 5f bands of uranium, and may change this gap markedly.", "HSE06 with spin–orbit coupling isn't set up here for magnets.", "The remaining notes are on the crystal's structure and ground state.", "A partly filled 5f shell has several states in r²SCAN, and a calculation can end in one that is up to 0.1 eV per atom above the lowest, with another gap and another ranking of the magnetic orders. In our tests against measurement, r²SCAN bound U₂N₃ too strongly, by 0.12 to 0.15 eV per atom, though it had UN's formation energy right.", "The ground state's moments on uranium are the spins alone, without the orbital moments that spin–orbit coupling brings. The real moments on uranium, and their order, may be quite different, or they may vanish.", "r²SCAN puts the filled 5f levels of uranium too high and the empty ones too low, so the real gap may be much wider than r²SCAN's.", "The ground state's band edges weren't searched for again with spin–orbit coupling, so its gap with that may be too wide. The ground state's two gaps alone don't show whether spin–orbit coupling has inverted the bands.", "r²SCAN can choose the wrong magnetic order, or give one to a crystal that really has none."], "caution": "The crystal's structure or ground state is in some doubt; see the notes after the results.", "values": {"band_gap_eV": 2.52, "gap_type": null, "least_direct_gap_eV": null, "band_gap_with_spin_orbit_eV": null}, "structure": {"cell": {"a": 6.866, "c": 16.903}, "sites": [["Na", "3a", 0, 0, 0], ["Na", "9e", 0.5, 0, 0], ["U", "9d", 0.5, 0, 0.5], ["Hf", "3b", 0, 0, 0.5], ["N", "6c", 0, 0, 0.229], ["N", "18h", 0.1662, 0.8338, 0.1048]], "relaxed_in": "r²SCAN", "starting_structure": "a calculated one from the Alexandria database"}, "ground_state": {"method": "r²SCAN", "program": "dft", "energy_above_hull_meV_per_atom": 8, "band_gap_eV": 0.56, "band_gap_with_spin_orbit_eV": 0.36, "magnetic_order": "antiferromagnetic"}, "notes_on_the_results": {"notes": ["Whether the gap is direct is left open, since the calculated cell, of 32 atoms, is nearly 8 copies of a smaller one, whose bands it folds together.", "The remaining notes are on the crystal's structure and ground state.", "In its magnetic order, a distortion strains the crystal by up to 0.3% and shifts atoms by up to 0.05 Å, which is averaged out in the structure that is given."]}, "run_times": {"this_property": ["HSE06 single point with band energies, 2 runs (32 atoms, 18 k-points, bands at 5 k-points, spin-polarised): 11 to 17 min each on 16 vCPUs (Intel Xeon).", "PBEsol+U single point, 2 runs (32 atoms, 9 k-points, spin-polarised): 76 to 91 s each on 4 vCPUs (Intel Xeon).", "PBEsol+U search for the lowest filling of the orbitals (32 atoms, 9 k-points, spin-polarised, light settings): 3.4 min on 4 vCPUs (Intel Xeon).", "Together these used 7.9 vCPU-hours."]}}